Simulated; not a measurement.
{"series": "Selective deposition: ZrCp(NMe₂)₃ [(cyclopentadienyl)tris(dimethylamido)zirconium] on each surface", "what_changes": "the surface", "about": "These values are gathered from the members' own records, and the series may have further members that aren't given here. A pair of members is compared in the methods that have both. The methods disagree on it if two put it in opposite orders, each by more than any stated margin, and it's otherwise too close to tell if one is within that margin. Signs are counted likewise. A percentage is null where the mean size is within the margin. Agreement between methods doesn't show that they're right.", "quantities": [{"quantity": "the whole molecule's adsorption energy, in eV", "methods_and_checks": ["Plane-wave PAW DFT on slabs in the DFT code. Learned potentials proposed the structures, r²SCAN+rVV10 converged them, and any other method is a single point on those. Energies have no zero-point terms. The fastest of the searched reactions is taken for each member, by transition-state theory at 250 °C and 10 Pa, so its sort can change along the series. No rate can exceed the gas's collisions with a site. A star marks what is bound to the surface, and an amorphous face is one small patch, whose sites may not be typical. A product can fall back until its by-product leaves, or until a further step uses it up, which is assumed to take a second. An H atom that splits off an arriving molecule on a metal is assumed not to return. This method's transition states missed our check against measurements: r²SCAN+rVV10 put 18 of 19, mostly of small molecules on silicon and metals, lower against the gas than experiments do, and was off by 0.38 eV on average (76% of their mean size, or 3.7 decades in a rate at 250 °C), and rev-vdW-DF2 by 0.30 eV (59%). A second check judged r²SCAN+rVV10's mean errors by pass marks that we fixed beforehand. Its measurements are mostly of small molecules, and its desorptions mostly of weakly bound ones, near 200 K. The 55 free-energy barriers to desorption from metals were 22% off, mostly too high, which passes, but is no better than guessing one value for all (rev-vdW-DF2 was 30% off, mostly too low, and misses). Without Au and Ag r²SCAN+rVV10's error is 32%, which would miss. The 31 on bare oxides and graphite were 18% off, which passes (rev-vdW-DF2 was 29% off, and misses). The 20 prefactors of desorption were 1.5 decades off, mostly too high, which only just passes, but is no better than guessing one value for all. The 16 free-energy barriers to a first reaction on metals were 26% off, mostly too low, which misses (rev-vdW-DF2 was 26% off, mostly too low, and misses). The 14 free-energy barriers to a layer's decomposition on metals were 51% off, mostly too high, which misses, and is no better than guessing one value for all (rev-vdW-DF2 was 50% off, and misses). The worst was four times too high, in a perfect layer that left its fragments no free site, and 3 more layers gave no value. The 10 chances that a precursor reacts at a collision were 4.2 decades off, too high in 8, which misses, and is no better than guessing one value for all (rev-vdW-DF2 was 4.0 decades off, too high in 8, and misses). About half of those references are our estimates from the dose that saturates a face, whereas the calculation is for its best site. The 12 chances that H₂ or CH₄ reacts at a collision with a metal were 1.6 decades off, too high in 12, which passes (rev-vdW-DF2 was 1.0 decades off, too high in 10, and passes). The 43 full layers' densities were 27% off, which misses. On metals the outcome was right for 42 of 43 molecules that react on heating, and 18 of 27 that leave whole, which misses. Another 5 of its slowest cases hadn't ended. No rate was checked for a precursor of Mo, Ru or Hf, on a native oxide, or for any precursor on a layer. These are calculated steps on ideal slabs, and no forecast of whether or where a film grows, even where the methods agree. A rule that we built on such steps called 22 of 50 published cases of selective deposition rightly (44%), where always saying “no selectivity” gets 25."], "members": [{"member": "amorphous HfO₂ with 6.7 OH per nm²", "note": "The face has rearranged under the bound molecule, in that 1 of its Hf–O bonds parted. The binding includes that, and no barrier to it was searched for.", "r²SCAN+rVV10": -1.78, "rev-vdW-DF2": -1.45, "optB88-vdW": -1.75, "HSE06-D3(BJ)": -1.75, "ωB97M-V": -1.88}, {"member": "amorphous SiO₂ with 4.1 OH per nm²", "r²SCAN+rVV10": -1.37, "rev-vdW-DF2": -1.22, "optB88-vdW": -1.51, "HSE06-D3(BJ)": -1.38, "ωB97M-V": -1.31}, {"member": "amorphous Si₃N₄ with 4.3 NH₂ and 4.3 NH per nm²", "r²SCAN+rVV10": -1.1, "rev-vdW-DF2": -0.97, "optB88-vdW": -1.3, "HSE06-D3(BJ)": -1.22, "ωB97M-V": -1.22}, {"member": "bare TiN(100)", "note": "The bound molecule comes within 2.9 Å of its periodic image, so its energy includes that contact.", "r²SCAN+rVV10": -2.45, "rev-vdW-DF2": -1.95, "optB88-vdW": -2.25}]}, {"quantity": "the energy of the fastest reaction's top, from the reactants, in eV", "methods_and_checks": ["Plane-wave PAW DFT on slabs in the DFT code. Learned potentials proposed the structures, r²SCAN+rVV10 converged them, and any other method is a single point on those. Energies have no zero-point terms. The fastest of the searched reactions is taken for each member, by transition-state theory at 250 °C and 10 Pa, so its sort can change along the series. No rate can exceed the gas's collisions with a site. A star marks what is bound to the surface, and an amorphous face is one small patch, whose sites may not be typical. A product can fall back until its by-product leaves, or until a further step uses it up, which is assumed to take a second. An H atom that splits off an arriving molecule on a metal is assumed not to return. This method's transition states missed our check against measurements: r²SCAN+rVV10 put 18 of 19, mostly of small molecules on silicon and metals, lower against the gas than experiments do, and was off by 0.38 eV on average (76% of their mean size, or 3.7 decades in a rate at 250 °C), and rev-vdW-DF2 by 0.30 eV (59%). A second check judged r²SCAN+rVV10's mean errors by pass marks that we fixed beforehand. Its measurements are mostly of small molecules, and its desorptions mostly of weakly bound ones, near 200 K. The 55 free-energy barriers to desorption from metals were 22% off, mostly too high, which passes, but is no better than guessing one value for all (rev-vdW-DF2 was 30% off, mostly too low, and misses). Without Au and Ag r²SCAN+rVV10's error is 32%, which would miss. The 31 on bare oxides and graphite were 18% off, which passes (rev-vdW-DF2 was 29% off, and misses). The 20 prefactors of desorption were 1.5 decades off, mostly too high, which only just passes, but is no better than guessing one value for all. The 16 free-energy barriers to a first reaction on metals were 26% off, mostly too low, which misses (rev-vdW-DF2 was 26% off, mostly too low, and misses). The 14 free-energy barriers to a layer's decomposition on metals were 51% off, mostly too high, which misses, and is no better than guessing one value for all (rev-vdW-DF2 was 50% off, and misses). The worst was four times too high, in a perfect layer that left its fragments no free site, and 3 more layers gave no value. The 10 chances that a precursor reacts at a collision were 4.2 decades off, too high in 8, which misses, and is no better than guessing one value for all (rev-vdW-DF2 was 4.0 decades off, too high in 8, and misses). About half of those references are our estimates from the dose that saturates a face, whereas the calculation is for its best site. The 12 chances that H₂ or CH₄ reacts at a collision with a metal were 1.6 decades off, too high in 12, which passes (rev-vdW-DF2 was 1.0 decades off, too high in 10, and passes). The 43 full layers' densities were 27% off, which misses. On metals the outcome was right for 42 of 43 molecules that react on heating, and 18 of 27 that leave whole, which misses. Another 5 of its slowest cases hadn't ended. No rate was checked for a precursor of Mo, Ru or Hf, on a native oxide, or for any precursor on a layer. These are calculated steps on ideal slabs, and no forecast of whether or where a film grows, even where the methods agree. A rule that we built on such steps called 22 of 50 published cases of selective deposition rightly (44%), where always saying “no selectivity” gets 25."], "members": [{"member": "amorphous HfO₂ with 6.7 OH per nm²", "note": "O–H* + ZrCp(NMe₂)₃ → O–Zr(C₅H₅)(NMe₂)₂* + HNMe₂. A path with no barrier was found. The face has rearranged under the bound molecule, in that 1 of its Hf–O bonds parted. The binding includes that, and no barrier to it was searched for."}, {"member": "amorphous SiO₂ with 4.1 OH per nm²", "note": "O–H* + ZrCp(NMe₂)₃ → O–Zr(C₅H₅)(NMe₂)₂* + HNMe₂, with further changes of bonds. A path with no barrier was found. Bonds other than its own changed too, and the energies include that."}, {"member": "amorphous Si₃N₄ with 4.3 NH₂ and 4.3 NH per nm²", "note": "N–H* + ZrCp(NMe₂)₃ → N–Zr(C₅H₅)(NMe₂)₂* + HNMe₂.", "r²SCAN+rVV10": -0.6, "rev-vdW-DF2": -0.42, "optB88-vdW": -0.74, "HSE06-D3(BJ)": -0.69, "ωB97M-V": -0.64}, {"member": "bare TiN(100)", "note": "ZrCp(NMe₂)₃ → Zr(C₅H₅)(NMe₂)₂* + NMe₂*. One of its bonds parts where no saddle was located, so its saddle is that of another stage. The bound molecule comes within 2.9 Å of its periodic image, so its energy includes that contact.", "r²SCAN+rVV10": -1.64, "rev-vdW-DF2": -1.13, "optB88-vdW": -1.43}]}, {"quantity": "the fastest reaction's effective free-energy barrier G at 250 °C and 10 Pa, in eV, such that its rate for a site is (kT/h) exp(−G/kT)"}, {"quantity": "the fastest reaction's barrier from the bound molecule, in eV", "methods_and_checks": ["Plane-wave PAW DFT on slabs in the DFT code. Learned potentials proposed the structures, r²SCAN+rVV10 converged them, and any other method is a single point on those. Energies have no zero-point terms. The fastest of the searched reactions is taken for each member, by transition-state theory at 250 °C and 10 Pa, so its sort can change along the series. No rate can exceed the gas's collisions with a site. A star marks what is bound to the surface, and an amorphous face is one small patch, whose sites may not be typical. A product can fall back until its by-product leaves, or until a further step uses it up, which is assumed to take a second. An H atom that splits off an arriving molecule on a metal is assumed not to return. This method's transition states missed our check against measurements: r²SCAN+rVV10 put 18 of 19, mostly of small molecules on silicon and metals, lower against the gas than experiments do, and was off by 0.38 eV on average (76% of their mean size, or 3.7 decades in a rate at 250 °C), and rev-vdW-DF2 by 0.30 eV (59%). A second check judged r²SCAN+rVV10's mean errors by pass marks that we fixed beforehand. Its measurements are mostly of small molecules, and its desorptions mostly of weakly bound ones, near 200 K. The 55 free-energy barriers to desorption from metals were 22% off, mostly too high, which passes, but is no better than guessing one value for all (rev-vdW-DF2 was 30% off, mostly too low, and misses). Without Au and Ag r²SCAN+rVV10's error is 32%, which would miss. The 31 on bare oxides and graphite were 18% off, which passes (rev-vdW-DF2 was 29% off, and misses). The 20 prefactors of desorption were 1.5 decades off, mostly too high, which only just passes, but is no better than guessing one value for all. The 16 free-energy barriers to a first reaction on metals were 26% off, mostly too low, which misses (rev-vdW-DF2 was 26% off, mostly too low, and misses). The 14 free-energy barriers to a layer's decomposition on metals were 51% off, mostly too high, which misses, and is no better than guessing one value for all (rev-vdW-DF2 was 50% off, and misses). The worst was four times too high, in a perfect layer that left its fragments no free site, and 3 more layers gave no value. The 10 chances that a precursor reacts at a collision were 4.2 decades off, too high in 8, which misses, and is no better than guessing one value for all (rev-vdW-DF2 was 4.0 decades off, too high in 8, and misses). About half of those references are our estimates from the dose that saturates a face, whereas the calculation is for its best site. The 12 chances that H₂ or CH₄ reacts at a collision with a metal were 1.6 decades off, too high in 12, which passes (rev-vdW-DF2 was 1.0 decades off, too high in 10, and passes). The 43 full layers' densities were 27% off, which misses. On metals the outcome was right for 42 of 43 molecules that react on heating, and 18 of 27 that leave whole, which misses. Another 5 of its slowest cases hadn't ended. No rate was checked for a precursor of Mo, Ru or Hf, on a native oxide, or for any precursor on a layer. These are calculated steps on ideal slabs, and no forecast of whether or where a film grows, even where the methods agree. A rule that we built on such steps called 22 of 50 published cases of selective deposition rightly (44%), where always saying “no selectivity” gets 25."], "members": [{"member": "amorphous Si₃N₄ with 4.3 NH₂ and 4.3 NH per nm²", "note": "N–H* + ZrCp(NMe₂)₃ → N–Zr(C₅H₅)(NMe₂)₂* + HNMe₂.", "r²SCAN+rVV10": 0.5, "rev-vdW-DF2": 0.55, "optB88-vdW": 0.56, "HSE06-D3(BJ)": 0.53, "ωB97M-V": 0.58}, {"member": "bare TiN(100)", "note": "ZrCp(NMe₂)₃ → Zr(C₅H₅)(NMe₂)₂* + NMe₂*. One of its bonds parts where no saddle was located, so its saddle is that of another stage. The bound molecule comes within 2.9 Å of its periodic image, so its energy includes that contact.", "r²SCAN+rVV10": 0.81, "rev-vdW-DF2": 0.81, "optB88-vdW": 0.82}]}]}